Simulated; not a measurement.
{"formula": "Rh2Pt5Cu2", "space_group": "C2/m", "property": "band gap", "method": {"name": "HSE06, without phonons or spin–orbit coupling", "program": "dft", "known_error": "In our tests HSE06 closed several narrow gaps, of up to 0.3 eV, and an optical one of 0.75 eV. A zero can also be false where the real crystal has a lower symmetry."}, "notes": ["The remaining notes are on the crystal's structure and ground state.", "The magnetic orders were compared without spin–orbit coupling, which is strong on Rh, and can change which is lowest."], "caution": "The crystal's structure or ground state is in some doubt; see the notes after the results.", "values": {"band_gap_eV": 0.0}, "structure": {"cell": {"a": 11.438, "b": 3.87, "c": 6.085, "beta": 108.27}, "sites": [["Rh", "4i", 0.3314, 0, 0.0075], ["Pt", "2a", 0, 0, 0], ["Pt", "4i", 0.1182, 0, 0.6651], ["Pt", "4i", 0.4386, 0, 0.666], ["Cu", "4i", 0.2214, 0, 0.3335]], "relaxed_in": "r²SCAN", "starting_structure": "a calculated one from the Alexandria database"}, "ground_state": {"method": "r²SCAN", "program": "dft", "energy_above_hull_meV_per_atom": 63, "band_gap_eV": 0.0, "band_gap_with_spin_orbit_eV": 0.0, "magnetic_order": "antiferromagnetic"}, "notes_on_the_results": {"notes": ["The remaining notes are on the crystal's structure and ground state.", "DFT often gives a metal weak moments that the real one lacks, so this one's may not be real.", "Spin–orbit coupling takes the ground state's largest spin moment from 0.60 to 0.40 μB."]}, "run_times": {"this_property": ["HSE06 single point with band energies (18 atoms, 100 k-points, bands at 12 k-points, spin-polarised): 2.6 min on 32 vCPUs (Intel Xeon).", "HSE06 single point (18 atoms, 100 k-points, spin-polarised): 4.2 min on 16 vCPUs (Intel Xeon).", "Together these used 2.5 vCPU-hours."]}}